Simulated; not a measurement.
{"formula": "Ca2SnBr6", "space_group": "P-31m", "property": "spin–orbit splittings at the band edges", "method": {"name": "r²SCAN with spin–orbit coupling", "program": "dft", "known_error": "In our tests on 11 semiconductors with no atom heavier than tellurium, r²SCAN's split-off energies were typically 5% under the measured ones (in Carrier and Wei, arXiv:cond-mat/0403409), while its gaps are usually too narrow, and its spin splittings have had only one test against measurement (Sakano et al., arXiv:1205.3005)."}, "notes": ["The bands, and so the gap, were made self-consistent with spin–orbit coupling, with no atom moved.", "The crystal has an inversion, which with time reversal keeps every level twofold, so no band's spins are split.", "The remaining notes are on the crystal's structure and ground state.", "The gap of a halide in r²SCAN+rVV10 is typically 25 to 35% too narrow, by our tests."], "caution": "Some of these results are doubtful; see the notes after them.", "structure": {"cell": {"a": 7.381, "c": 6.247}, "sites": [["Ca", "2c", "1/3", "2/3", 0], ["Sn", "1a", 0, 0, 0], ["Br", "6k", 0.3425, 0, 0.2531]], "relaxed_in": "r²SCAN+rVV10", "starting_structure": "a calculated one from the Alexandria database"}, "values": {"r²SCAN_gap_without_the_coupling_eV": 3.42, "r²SCAN_gap_with_the_coupling_eV": 3.33, "valence_top_at": "A", "conduction_bottom_at": "A", "valence_spin_splitting_meV": 0, "valence_spin_splitting_coefficient_α_eV_Å": 0, "conduction_spin_splitting_meV": 0, "conduction_spin_splitting_coefficient_α_eV_Å": 0}, "ground_state": {"method": "r²SCAN+rVV10", "program": "dft", "energy_above_hull_meV_per_atom": 14, "magnetic_order": "none"}, "notes_on_the_results": {"notes": ["Without the coupling, the conduction edge at A has three levels within 538 meV. With it, the second pair of levels there lies 529 meV higher than the first, and the third 752 meV higher. The closest fit to one threefold level has a split-off energy of 405 meV. That doesn't count as a value, since levels so far apart may be unrelated, and fit by chance.", "Without the coupling, the valence edge isn't a threefold level that lies clear of the other bands, so it gets no split-off energy."]}, "run_times": {"this_property": ["r²SCAN single point, 2 runs (9 atoms): 9 s (150 k-points) and 11 s (36 k-points) on 4 vCPUs (Intel Xeon).", "r²SCAN single point with band energies, 2 runs (9 atoms, 36 k-points): 7 s (bands at 11 k-points) and 13 s (bands at 48 k-points) on 4 vCPUs (Intel Xeon).", "r²SCAN+SOC single point with band energies (9 atoms, 36 k-points, with a search for the band edges over many further k-points): 12 s on 16 vCPUs (Intel Xeon).", "Together these used 5.9 vCPU-minutes."]}}